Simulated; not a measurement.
{"title": "H₂O(g) → OH* + H*, at the two atoms of one dimer (bare Si and bare Ge) on Si(001)-2×1", "sort": "dissociative adsorption", "process": "epitaxy on Si from the vapour, or its doping, pretreatment or contamination", "equation": "H₂O(g) → OH* + H*", "surface": "Si(001)-2×1: rows of dimers, eight to a cell. It is clean. The site is the two atoms of one dimer (Si and Ge), which are bare. In the equation, * marks a group on the surface.", "molecules": ["water"], "series": [{"series": "dissociative adsorption, as the reaction changes (crystal: Si; face: (001)-2×1; cover of the other sites: none; at the two atoms of one dimer (bare Si and bare Ge))", "what_changes": "the reaction", "here": "H₂O(g) → OH* + H*"}, {"series": "dissociative adsorption, as the site's atoms change (reaction: H₂O(g) → OH* + H*; crystal: Si; face: (001)-2×1; cover of the other sites: none; site: the two atoms of one dimer)", "what_changes": "the site's atoms", "here": "at the two atoms of one dimer (bare Si and bare Ge)"}, {"series": "dissociative adsorption, as the cover of the other sites changes (reaction: H₂O(g) → OH* + H*; crystal: Si; face: (001)-2×1; at the two atoms of one dimer (bare Si and bare Ge))", "what_changes": "the cover of the other sites", "here": "none"}, {"series": "dissociative adsorption, as the site changes (reaction: H₂O(g) → OH* + H*; crystal: Si; face: (001)-2×1; cover of the other sites: none; site's atoms: Si and Ge)", "what_changes": "the site", "here": "at the two atoms of one dimer (bare Si and bare Ge)"}], "method": {"slab": "The slab has 7 atomic layers, and was built at the bulk's r²SCAN+rVV10 lattice constants. Its lowest two layers are held, as is the underside's ending of H. The top's reconstruction and cover were chosen, and weren't tested against others. For this record DFT relaxed all but the 64 held atoms of the slab's 144 (GeSi₁₁₁H₃₂), in a periodic cell of 15.37 by 15.37 Å at 90° (2.36 nm²) that is 25 Å high.", "dft": "Plane-wave PAW DFT in our DFT code, with a cutoff of 540 eV (around which the plane waves fade out), the single k-point (0.25, 0.25), Gaussian smearing of 0.02 eV and a dipole correction. Each gas is one molecule in a box, at the same cutoff. Structures were converged on r²SCAN+rVV10's own forces, to 0.03 eV/Å unless a doubt says otherwise, by our optimiser, in which a learned potential only chooses the next point. Each energy is then a single point with a search for lower electronic states, magnetic ones included. The values in HSE06-D3(BJ), rev-vdW-DF2 and RPBE are such single points on r²SCAN+rVV10's structures, and not those methods' own minima or saddles. RPBE has no dispersion term, so can put a state that dispersion binds, as it does a large adsorbed molecule, far too high.", "search": "Paths were searched with the potential PET-MAD (PET-MAD-S 1.6, learned from r²SCAN without spin), with D3(BJ) added. From 2 choices of reacting atoms it relaxed 198 poses with the bonds half made, tried to climb from 19 of them to saddles, and drove the bonds from 20 other starts, and found 35 paths, repeats included. The choices were of these sorts: OH goes to the Si atom and H to the Ge atom; OH goes to the Ge atom and H to the Si atom. Some of those tries were on this slab with its other bare atoms of group IV capped by H, since the potential can let them catch the fragments. A saddle from there was only a first guess on the bare slab. 3 of the lowest paths were then tried in DFT. The record gives one that runs downhill from the gas if there is one, and otherwise the lowest, preferring those without side reactions. Each saddle has a negative curvature in DFT, and was followed down on both sides. A lower path, or another reaction altogether, may exist. Any barrier between the gas and the path's start wasn't searched for in DFT.", "zero_point_terms": "They are harmonic, from the vibrations of 9 atoms at and around the reacting bonds, with all the others held. Each is for r²SCAN+rVV10's own states, and needn't suit a method whose value is between others.", "warnings": "The optimiser's points go through the program's interface for dynamics, which can warn of a trajectory's energy whenever the search jumps to an unrelated structure. A real change of electronic state at a given structure shows against its single point, and is then listed as a doubt."}, "known_errors": ["This sort of step missed our check against measurements. Against 3 measured activation energies of hydrides' and HCl's sticking on Si(001) and Ge(001), with zero-point terms added and the lowest of our mechanisms for each, r²SCAN+rVV10 was off by 0.33 eV on average (98% of their mean size), and too low in each. On the same structures the error was 0.26 eV (77%) in HSE06-D3(BJ), 0.21 eV (62%) in rev-vdW-DF2, 0.19 eV (57%) in RPBE. An apparent activation energy of sticking is only a rough measure of the saddle's energy from the gas.", "In 94 random steps of this kind, a second search with two to four times the tries found a path more than 0.1 eV lower, or one with no barrier, in 6, where barriers averaged 1.0 eV. Six slower ones hadn't ended, and neither search can find a mechanism that wasn't among its routes.", "On our structures, mostly of non-metals, VASP's single points repeated 133 of r²SCAN+rVV10's barriers to 0.008 eV on average (1% of their mean size), and 159 reaction energies to 0.012 eV (1%). A finer k-mesh moved such values by under 0.01 eV on average (under 1%), and by 0.17 eV at most.", "Energies are electronic ones, extrapolated to no smearing, with no zero-point, thermal or entropy terms and no spin–orbit coupling. They hold for this slab and coverage, and the slab's size wasn't varied for this case."], "reacting_bonds": {"site_and_mechanism": "OH goes to the Si atom and H to the Ge atom", "bonds_to_form": ["O145–Si11", "H146–Ge12"], "bonds_to_break": ["O145–H146"]}, "outcome": "One saddle was found on the path.", "values": [{"quantity": "barrier", "definition": "The energy of the saddle less that of the path's start.", "eV": {"r²SCAN+rVV10": 0.53, "HSE06-D3(BJ)": 0.67, "rev-vdW-DF2": 0.55, "RPBE": 0.61}, "agreement": "The slab's 3 methods with dispersion span 0.14 eV, or 26% of r²SCAN+rVV10's value.", "zero_point_term_to_add_eV": {"r²SCAN+rVV10": -0.16}}, {"quantity": "saddle's energy from the gas", "definition": "The energy of the saddle less that of the reactants apart. It's negative where the saddle lies below the gas's level.", "eV": {"r²SCAN+rVV10": -0.42, "HSE06-D3(BJ)": -0.22, "rev-vdW-DF2": -0.23, "RPBE": 0.17}, "agreement": "The slab's 3 methods with dispersion agree on the sign, and span 0.20 eV, or 48% of r²SCAN+rVV10's value. RPBE, without dispersion, has the opposite sign to r²SCAN+rVV10.", "zero_point_term_to_add_eV": {"r²SCAN+rVV10": -0.05}}, {"quantity": "reverse barrier", "definition": "The energy of the saddle less that of the path's end.", "eV": {"r²SCAN+rVV10": 1.87, "HSE06-D3(BJ)": 1.9, "rev-vdW-DF2": 1.7, "RPBE": 1.76}, "agreement": "The slab's 3 methods with dispersion span 0.20 eV, or 11% of r²SCAN+rVV10's value.", "zero_point_term_to_add_eV": {"r²SCAN+rVV10": -0.06}}, {"quantity": "adsorption energy", "definition": "The energy of the path's start less that of the reactants apart. It's negative where the gas binds. In that state Si11–O145 formed already, though none of the step's bonds has parted. Only places near the reacting sites were searched.", "eV": {"r²SCAN+rVV10": -0.95, "HSE06-D3(BJ)": -0.88, "rev-vdW-DF2": -0.78, "RPBE": -0.43}, "agreement": "The slab's 3 methods with dispersion agree on the sign, and span 0.17 eV, or 18% of r²SCAN+rVV10's value. RPBE, without dispersion, has the same sign as r²SCAN+rVV10.", "zero_point_term_to_add_eV": {"r²SCAN+rVV10": 0.11}}, {"quantity": "reaction energy", "definition": "The energy of the path's end less that of the reactants apart. It's negative where the step releases energy. The product is the minimum in which this path ends, and may not be the lowest.", "eV": {"r²SCAN+rVV10": -2.29, "HSE06-D3(BJ)": -2.11, "rev-vdW-DF2": -1.93, "RPBE": -1.58}, "agreement": "The slab's 3 methods with dispersion agree on the sign, and span 0.36 eV, or 16% of r²SCAN+rVV10's value. RPBE, without dispersion, has the same sign as r²SCAN+rVV10.", "zero_point_term_to_add_eV": {"r²SCAN+rVV10": 0.01}}], "rate_constants": {"about": "log₁₀ of rates in s⁻¹ over one saddle at one site, by harmonic transition-state theory. Each takes its method's energies, and r²SCAN+rVV10's quantum vibrations of the atoms that the zero-point terms cover, with those under 50 cm⁻¹ raised to that. The spread is that of the methods with dispersion. It isn't the whole error, since tunnelling, other paths, anharmonic motion and the other atoms' entropy are left out. None is given where a barrier is too low for the theory, or from a molecule that the method binds by under 3kT. They haven't been checked against measurements, and aren't rates of growth or etching.", "tables": [{"of": "From the gas over the saddle. It's for a free site and an ideal gas at 1 Torr, and holds while adsorbed molecules mostly desorb again. None is given where they would mostly fill the site.", "rates": [{"celsius": 400, "log10_per_second": {"r²SCAN+rVV10": null, "HSE06-D3(BJ)": 4.0, "rev-vdW-DF2": 4.1, "RPBE": 1.1}}, {"celsius": 600, "log10_per_second": {"r²SCAN+rVV10": 4.8, "HSE06-D3(BJ)": 3.6, "rev-vdW-DF2": 3.7, "RPBE": 1.4}, "spread_in_decades": 1.2}, {"celsius": 800, "log10_per_second": {"r²SCAN+rVV10": 4.4, "HSE06-D3(BJ)": 3.4, "rev-vdW-DF2": 3.5, "RPBE": 1.6}, "spread_in_decades": 1.0}, {"celsius": 1000, "log10_per_second": {"r²SCAN+rVV10": 4.1, "HSE06-D3(BJ)": 3.3, "rev-vdW-DF2": 3.3, "RPBE": 1.7}, "spread_in_decades": 0.8}]}, {"of": "From the path's start over the saddle. The molecule can desorb instead, so this doesn't rank gases by how readily they react.", "rates": [{"celsius": 400, "log10_per_second": {"r²SCAN+rVV10": 9.6, "HSE06-D3(BJ)": 8.6, "rev-vdW-DF2": 9.5, "RPBE": 9.1}, "spread_in_decades": 1.0}, {"celsius": 600, "log10_per_second": {"r²SCAN+rVV10": 10.3, "HSE06-D3(BJ)": 9.5, "rev-vdW-DF2": 10.2, "RPBE": 9.9}, "spread_in_decades": 0.8}, {"celsius": 800, "log10_per_second": {"r²SCAN+rVV10": 10.7, "HSE06-D3(BJ)": 10.1, "rev-vdW-DF2": 10.6, "RPBE": 10.4}, "spread_in_decades": 0.6}, {"celsius": 1000, "log10_per_second": {"r²SCAN+rVV10": 11.0, "HSE06-D3(BJ)": 10.5, "rev-vdW-DF2": 11.0, "RPBE": null}, "spread_in_decades": 0.5}]}, {"of": "Backwards from the path's end over the saddle.", "rates": [{"celsius": 400, "log10_per_second": {"r²SCAN+rVV10": -0.7, "HSE06-D3(BJ)": -0.9, "rev-vdW-DF2": 0.5, "RPBE": 0.1}, "spread_in_decades": 1.4}, {"celsius": 600, "log10_per_second": {"r²SCAN+rVV10": 2.4, "HSE06-D3(BJ)": 2.2, "rev-vdW-DF2": 3.4, "RPBE": 3.0}, "spread_in_decades": 1.2}, {"celsius": 800, "log10_per_second": {"r²SCAN+rVV10": 4.4, "HSE06-D3(BJ)": 4.2, "rev-vdW-DF2": 5.2, "RPBE": 4.9}, "spread_in_decades": 1.0}, {"celsius": 1000, "log10_per_second": {"r²SCAN+rVV10": 5.7, "HSE06-D3(BJ)": 5.6, "rev-vdW-DF2": 6.4, "RPBE": 6.2}, "spread_in_decades": 0.8}]}]}, "notes": ["HSE06-D3(BJ)'s values are less sure, since the program warned of the surface before the step, the path's start, the saddle and the path's end (dispersion reference change)."], "states": {"about": "All of these are r²SCAN+rVV10's, unless a key names another method. An atom's number is its place in the cell, and a bonded neighbour is any atom within about 1.3 times the sum of the covalent radii, which at a saddle can be a mere contact. Energies count from the surface before the step, with any arriving gas far away. An imaginary wavenumber is from DFT's curvature along a direction that the optimiser's model gave, so its size is a lower limit. Stiff vibrations are the harmonic ones above 1300 cm⁻¹, of the atoms around the reacting bonds alone. Bader's charges are left out where their basins were doubtful, and on a slab with covalent bonds between like atoms, where their signs can mislead. Löwdin's are on another scale, and are too positive by the electrons that their orbitals miss, as their mean shows. A slab's gap and edges are those of the whole thin slab at its k-points, surface states and underside included, so they aren't the material's own. Those points omit Γ, so they can overstate even the slab's gap, and serve only to compare states. Where a molecule has no bound empty level, its LUMO is a state of its box. The dipole is the whole cell's, and is positive where its positive end is on top.", "in_order": [{"state": "the surface before the step", "is": "a minimum", "bonded_neighbours_Å": {"Si11": "Si23 2.33, Si27 2.33, Ge12 2.45", "Ge12": "Si11 2.45, Si24 2.47, Si28 2.47"}, "loewdin_charges_e": {"Si11": 0.27, "Ge12": -0.16, "mean of all atoms": 0.04}, "gap_eV": {"r²SCAN+rVV10": 0.59, "HSE06-D3(BJ)": 0.97}, "band_edges_from_the_vacuum_eV": {"r²SCAN+rVV10": {"highest_filled": -5.33, "lowest_empty": -4.74}, "HSE06-D3(BJ)": {"highest_filled": -5.49, "lowest_empty": -4.53}}, "dipole_e_Å": -0.3}, {"state": "the arriving gas", "is": "a molecule of H₂O", "lengths_Å": {"O145–H146": 0.96}, "stiff_vibrations_per_cm": [1642, 3812, 3915], "bonded_neighbours_Å": {"O145": "H146 0.96, H147 0.96", "H146": "O145 0.96"}, "loewdin_charges_e": {"O145": -0.73, "H146": 0.43, "mean of all atoms": 0.04}, "homo_lumo_gap_eV": {"r²SCAN+rVV10": 7.22, "HSE06-D3(BJ)": 7.97}}, {"state": "the path's start", "is": "a minimum", "energy_eV": -0.95, "lengths_Å": {"O145–Si11": 1.96, "H146–Ge12": 3.23, "O145–H146": 0.97}, "stiff_vibrations_per_cm": [1610, 3420, 3712], "bonded_neighbours_Å": {"Si11": "O145 1.96, Si23 2.34, Si27 2.35, Ge12 2.47", "Ge12": "Si28 2.46, Si24 2.46, Si11 2.47", "O145": "H146 0.97, H147 0.98, Si11 1.96", "H146": "O145 0.97"}, "loewdin_charges_e": {"Si11": 0.39, "Ge12": -0.26, "O145": -0.56, "H146": 0.46, "mean of all atoms": 0.04}, "gap_eV": {"r²SCAN+rVV10": 0.64, "HSE06-D3(BJ)": 1.02}, "dipole_e_Å": 0.14}, {"state": "the saddle", "is": "a saddle", "energy_eV": -0.42, "lengths_Å": {"O145–Si11": 1.8, "H146–Ge12": 1.84, "O145–H146": 1.3}, "angles_deg": {"H146–O145–Si11": 87, "O145–H146–Ge12": 131}, "imaginary_wavenumber_per_cm": 1300, "stiff_vibrations_per_cm": [3705], "bonded_neighbours_Å": {"Si11": "O145 1.80, Si23 2.34, Si27 2.34, Ge12 2.44", "Ge12": "H146 1.84, Si28 2.40, Si24 2.40, Si11 2.44", "O145": "H147 0.97, Si11 1.80", "H146": "Ge12 1.84"}, "loewdin_charges_e": {"Si11": 0.49, "Ge12": -0.23, "O145": -0.63, "H146": 0.24, "mean of all atoms": 0.04}, "gap_eV": {"r²SCAN+rVV10": 0.64, "HSE06-D3(BJ)": 1.02}, "dipole_e_Å": -0.1}, {"state": "the path's end", "is": "a minimum", "energy_eV": -2.29, "lengths_Å": {"O145–Si11": 1.65, "H146–Ge12": 1.53, "O145–H146": 3.73}, "stiff_vibrations_per_cm": [2068, 3824], "bonded_neighbours_Å": {"Si11": "O145 1.65, Si27 2.36, Si23 2.36, Ge12 2.46", "Ge12": "H146 1.53, Si24 2.40, Si28 2.40, Si11 2.46", "O145": "H147 0.96, Si11 1.65", "H146": "Ge12 1.53"}, "loewdin_charges_e": {"Si11": 0.66, "Ge12": 0.01, "O145": -0.73, "H146": -0.01, "mean of all atoms": 0.04}, "gap_eV": {"r²SCAN+rVV10": 0.64, "HSE06-D3(BJ)": 1.02}, "dipole_e_Å": -0.21}]}, "structures": {"about": "Positions in Å of the reacting groups and the atoms that hold them, with the vacuum along +z. The slab is periodic in its plane, so two bonded atoms may be printed a cell apart. The minima and saddles are r²SCAN+rVV10's.", "the path's start": "Si11 8.53 7.65 14.75; Ge12 10.93 7.68 15.38; Si23 7.83 5.68 13.69; Si24 11.43 5.87 13.79; Si27 7.79 9.68 13.82; Si28 11.42 9.51 13.81; O145 7.72 7.28 16.49; H146 8.28 7.59 17.23; H147 7.65 6.30 16.57", "the saddle": "Si11 8.43 7.67 14.79; Ge12 10.85 7.69 15.15; Si23 7.79 5.67 13.77; Si24 11.43 5.81 13.77; Si27 7.79 9.70 13.81; Si28 11.44 9.57 13.79; O145 8.37 7.61 16.59; H146 9.67 7.59 16.56; H147 8.00 6.79 16.97", "the path's end": "Si11 8.27 7.68 14.99; Ge12 10.74 7.68 15.05; Si23 7.80 5.71 13.78; Si24 11.43 5.79 13.75; Si27 7.80 9.66 13.81; Si28 11.43 9.58 13.76; O145 7.62 7.73 16.50; H146 11.34 7.68 16.46; H147 7.57 6.89 16.98"}, "run_times": ["relaxations with the learned potential PET-MAD and D3(BJ) (144 atoms): 45 s on 8 vCPUs (Intel Xeon).", "r²SCAN+rVV10 relaxation in our DFT code, with the learned potential PET-MAD choosing the steps, 5 runs (144 to 147 atoms): 68 to 132 s each on 16 vCPUs (AMD EPYC).", "r²SCAN+rVV10 single point in our DFT code, with a search for lower electronic states, 8 runs (144 to 147 atoms): 119 to 300 s each on 16 vCPUs (AMD EPYC).", "search for the step's paths with the learned potential PET-MAD and D3(BJ), 2 runs (147 to 161 atoms): 743 to 4,984 s each on 16 vCPUs (AMD EPYC, Intel Xeon).", "r²SCAN+rVV10 relaxation of a molecule in our DFT code, with the learned potential PET-MAD choosing the steps (3 atoms): 17 s on 8 vCPUs (AMD EPYC).", "r²SCAN+rVV10 single point of a molecule in our DFT code, with a search for lower electronic states (3 atoms): 13 s on 8 vCPUs (AMD EPYC).", "r²SCAN+rVV10 search for saddles and their ends in our DFT code, with the learned potential PET-MAD choosing the steps (147 atoms): 1,115 s on 16 vCPUs (AMD EPYC).", "rev-vdW-DF2 single point of a molecule in our DFT code, with a search for lower electronic states (3 atoms): 9 s on 8 vCPUs (AMD EPYC).", "RPBE single point of a molecule in our DFT code, with a search for lower electronic states (3 atoms): 5 s on 8 vCPUs (AMD EPYC).", "HSE06-D3(BJ) single point of a molecule in our DFT code, with a search for lower electronic states (3 atoms): 10 s on 8 vCPUs (AMD EPYC).", "rev-vdW-DF2 single point in our DFT code, with a search for lower electronic states (144 atoms): 93 s on 16 vCPUs (AMD EPYC).", "RPBE single point in our DFT code, with a search for lower electronic states (144 atoms): 68 s on 16 vCPUs (AMD EPYC).", "HSE06-D3(BJ) single point in our DFT code, with a search for lower electronic states (144 atoms): 20 s on one H200.", "rev-vdW-DF2 single points on 3 structures in our DFT code, with a search for lower electronic states (147 atoms): 296 s on 16 vCPUs (AMD EPYC).", "RPBE single points on 3 structures in our DFT code, with a search for lower electronic states (147 atoms): 221 s on 16 vCPUs (AMD EPYC).", "HSE06-D3(BJ) single points on 3 structures in our DFT code, with a search for lower electronic states (147 atoms): 62 s on one H200.", "r²SCAN+rVV10 force constants by finite differences in our DFT code, 4 runs (144 to 147 atoms): 633 to 1,121 s each on 16 vCPUs (AMD EPYC).", "r²SCAN+rVV10 force constants by finite differences in our DFT code (3 atoms): 33 s on 8 vCPUs (AMD EPYC)."]}